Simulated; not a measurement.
{"formula": "InGa7O12", "space_group": "P-1", "property": "core-level shift in X-ray photoemission", "of": {"line": "Ga 2p", "reference": "gallium, in space group 64"}, "method": {"name": "r²SCAN without spin–orbit coupling, with a core electron taken out of one atom in a supercell of 80 atoms, and the valence electrons relaxed (ΔSCF). Our own script subtracts the reference crystal's result", "program": "VASP 6.6.1, with our DFT code and pydefect 0.10.1 for a charged supercell's images", "known_error": "In our tests on 16 lines of oxides with a gap, 11 shifts were 0.4 to 1.5 eV above the measured ones, by 1.1 on average, and the others, which were Ti's and those of the narrow-gap Bi₂O₂Se, were up to 0.8 below them."}, "notes": ["The hole leaves the supercell charged. The screening part includes a correction of +0.53 eV for its periodic images, with the electrons' permittivity of 3.7 to 3.9 that our DFT code gives in r²SCAN.", "Counted from the valence band's top, as the known error's measurements of such crystals are too, a shift tells as much of that top as of the atom's charge. Counted from the Fermi level, as most spectra are, the line would lie higher by up to that top's real distance from the conduction band. The top is r²SCAN's, whose error differs between kinds of state, so a small shift between two crystals with unlike tops may be the functional's.", "The sites of Ga are numbered as the structure lists them, and a value without a site is the mean over its atoms.", "A positive shift is a higher binding energy than the reference's. The initial-state part is from the level's depth in the ground state, and the screening part is positive where the hole is screened less well than in the reference. Satellites, vibrations and surfaces are left out.", "The level's depth is from the crystal's own cell, and the screening part from two runs of the supercell with the same settings, with the hole and without. There the hole's atom is a species of its own, and the others may have softer PAW files.", "The reference was calculated at its measured structure.", "The remaining notes are on the crystal's structure and ground state.", "The gap in r²SCAN is typically 20 to 30% too narrow, by our tests."], "structure": {"cell": {"a": 7.648, "b": 7.747, "c": 8.508, "alpha": 72.23, "beta": 75.52, "gamma": 67.08}, "sites": [["In", "2i", 0.0227, 0.2895, 0.2882], ["Ga", "2i", 0.0923, 0.0959, 0.7071], ["Ga", "2i", 0.1645, 0.6662, 0.0469], ["Ga", "2i", 0.2274, 0.4593, 0.4589], ["Ga", "2i", 0.2801, 0.0402, 0.0355], ["Ga", "2i", 0.3498, 0.8414, 0.4509], ["Ga", "2i", 0.4175, 0.4071, 0.7948], ["Ga", "2i", 0.4774, 0.2107, 0.2099], ["O", "2i", 0.0352, 0.3173, 0.536], ["O", "2i", 0.0561, 0.2724, 0.0384], ["O", "2i", 0.1259, 0.8711, 0.1334], ["O", "2i", 0.1369, 0.8988, 0.6093], ["O", "2i", 0.2163, 0.4606, 0.6877], ["O", "2i", 0.2259, 0.4456, 0.2201], ["O", "2i", 0.3023, 0.0197, 0.8104], ["O", "2i", 0.3021, 0.0537, 0.2687], ["O", "2i", 0.3708, 0.6182, 0.8786], ["O", "2i", 0.3724, 0.6361, 0.3702], ["O", "2i", 0.4452, 0.2248, 0.4411], ["O", "2i", 0.4649, 0.1912, 0.973]], "relaxed_in": "r²SCAN", "starting_structure": "an ordered model of a disordered alloy, made by putting other elements into a structure from the Materials Project or the Crystallography Open Database and relaxing it with the learned potential PET-OMat"}, "values": {"binding_energy_from_the_valence_band_top_eV": 1115.39, "binding_energy_shift_eV": -1.01, "initial_state_part_eV": -3.2, "screening_part_eV": 2.19, "binding_energy_from_the_valence_band_top_by_site_eV": {"Ga1": 1115.37, "Ga2": 1115.42, "Ga3": 1115.34, "Ga4": 1115.38, "Ga5": 1115.4, "Ga6": 1115.4, "Ga7": 1115.43}, "binding_energy_shift_by_site_eV": {"Ga1": -1.03, "Ga2": -0.98, "Ga3": -1.06, "Ga4": -1.02, "Ga5": -1.0, "Ga6": -1.0, "Ga7": -0.97}, "initial_state_part_by_site_eV": {"Ga1": -3.2, "Ga2": -3.14, "Ga3": -3.29, "Ga4": -3.25, "Ga5": -3.17, "Ga6": -3.16, "Ga7": -3.2}, "screening_part_by_site_eV": {"Ga1": 2.17, "Ga2": 2.16, "Ga3": 2.23, "Ga4": 2.23, "Ga5": 2.17, "Ga6": 2.16, "Ga7": 2.23}, "counted_from": "the valence band's top", "reference_counted_from": "the Fermi level"}, "ground_state": {"method": "r²SCAN", "program": "our DFT code", "energy_above_hull_meV_per_atom": 7, "magnetic_order": "none"}, "run_times": {"this_property": ["Our DFT code, r²SCAN DFPT permittivity and Born charges with their ground state (40 atoms, 48 k-points, further k-points of its own for the field's response): 3.6 min on 16 vCPUs (AMD EPYC).", "pydefect, image-charge correction: 3 s on 4 vCPUs (AMD EPYC).", "Its runs, timed or not, include those on its reference."]}}